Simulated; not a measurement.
{"formula": "YSc4Pt5", "space_group": "P4/mmm", "property": "Bader charges", "method": {"name": "r²SCAN, with Bader's analysis of the density", "program": "our DFT code", "known_error": "In our tests on over 100 crystals, our DFT code's and VASP's mean charges of an element differed by 0.01 e in the median, and by about 0.3 e at most, in perchlorates, where our DFT code's match a calculation with all the electrons."}, "notes": ["Sites are numbered by element in the order of the structure's list, and are given only where an element's atoms differ by 0.05 e or more.", "A Bader charge is not an oxidation state: in a salt it's usually smaller, and in an alloy it also counts how the atoms share the space.", "Our own script averages the atoms' charges, and gives any maximum of the density on a bond between two like atoms of a non-metal or metalloid to those atoms.", "Electrons between the atoms, as in an electride, count as an atom's unless the density has a maximum there.", "The values leave out spin–orbit coupling."], "values": {"mean_charges_e": {"Y": 1.73, "Sc": 1.68, "Pt": -1.69}, "charges_of_unlike_sites_e": {"Pt1": -1.67, "Pt2": -1.73, "Pt3": -1.66}, "mean_basin_volumes_Å3": {"Y": 14.6, "Sc": 10.0, "Pt": 25.7}}, "structure": {"cell": {"a": 3.331, "c": 16.538}, "sites": [["Y", "1a", 0, 0, 0], ["Sc", "2g", 0, 0, 0.2092], ["Sc", "2g", 0, 0, 0.4035], ["Pt", "1d", 0.5, 0.5, 0.5], ["Pt", "2h", 0.5, 0.5, 0.1184], ["Pt", "2h", 0.5, 0.5, 0.3096]], "relaxed_in": "r²SCAN", "starting_structure": "a calculated one from the Alexandria database"}, "ground_state": {"method": "r²SCAN", "program": "our DFT code", "energy_above_hull_meV_per_atom": 29, "magnetic_order": "none"}, "run_times": {"this_property": ["Our DFT code, r²SCAN single point with Bader charges (10 atoms, 484 k-points): 23 s on 4 vCPUs (AMD EPYC)."]}}